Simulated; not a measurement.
{"material": "amorphous Si₄₈Al₂₉La₂₃ oxide", "family": "optical oxide films and glasses", "design": {"base": "Si", "second": "Al", "second_percent": 29, "third": "La", "third_percent": 23, "fourth": null, "fourth_percent": 0}, "nominal_atomic_percent": {"Al": 10.58, "La": 8.39, "O": 63.5, "Si": 17.52}, "method": "One cell of this glass, which learned potentials quenched from the melt and DFT then relaxed. One cell's values scatter about the glass's. Springs kept the hot anions from pairing. So fast a quench leaves more disorder than a real glass has, and the composition may really crystallise or unmix. VASP then calculated the cells in r²SCAN+rVV10 at one k-point, without spin. A cell counts as relaxed if no force is over 0.15 eV/Å. A learned potential proposes how the ions follow a strain or a field, and directions in which it slides are pinned. That can leave one cell's modulus a fifth too high. The moduli are Voigt's averages, an upper bound. Neighbours are counted within 1.32 times the cation's usual distance to its three nearest anions, and their means are over the cations. The mean bond length averages each kind of bond's median. The formation energy is from the elements' crystals and molecules, whose runs had their own cutoff and k-meshes, with no correction. The electrons' responses are plain r²SCAN's. The spectrum is of independent electrons on a finer mesh, with the empty bands raised by HSE06's shift. Tauc's line is fitted where α is 30,000 to 200,000 per cm, and no gap is given where it ends well below the cells' lowest transitions. The index is at 633 nm, from ε∞ in a finite field, with that spectrum's dispersion.", "check_against_measurements": {"summary": "Against measurements on dense films and bulk glasses of oxides and oxynitrides, this method's mean error, and its root-mean-square error in a change, were: density 1% low and 5% (45 cases); Young's modulus 18% low and 21% (29 cases); index 1% high and 3% (34 cases); dielectric constant κ 3% low and 37% (76 cases); Tauc gap 13% low and 23% (31 cases, and 1 with no value). Over amorphous materials of all sorts, they were 1% high and 2% for 50 bond lengths, and 1% high and 13% for 53 coordination numbers. No formation energy or thermal conductivity was compared.", "properties": {"density": {"bar": "met", "least_change_taken_as_resolved": "12%"}, "Young's modulus": {"bar": "missed, with an error in a change of 21% (23% among films), against a bar of 11% and 64% for predicting no change", "least_change_taken_as_resolved": "26%"}, "refractive index": {"bar": "missed, with an error in a change of 4.1% among films, against a bar of 3.5% and 19% for predicting no change", "least_change_taken_as_resolved": "7%"}, "dielectric constant κ": {"bar": "missed, with an error in a change of 37% (45% among films), against a bar of 15% and 90% for predicting no change", "least_change_taken_as_resolved": "57%"}, "Tauc gap": {"bar": "missed, with an error in a change of 23%, against a bar of 9% and 39% for predicting no change", "least_change_taken_as_resolved": "26%"}, "mean bond length": {"bar": "missed, with an error in a change of 2.7% among films, against a bar of 2% and 22% for predicting no change", "least_change_taken_as_resolved": "4%"}, "mean coordination number": {"bar": "missed, with an error in a change of 13% (15% among films), against a bar of 10% and 69% for predicting no change", "least_change_taken_as_resolved": "17%"}}}, "atoms_in_the_cell": {"Al": 11, "La": 9, "O": 66, "Si": 18}, "density_g_per_cm3": 3.79, "youngs_modulus_gpa": 86.852, "mean_coordination": 4.974, "mean_bond_length_angstrom": 1.999, "formation_energy_ev_per_atom": -3.242, "static_dielectric_constant": 9.951, "refractive_index": 1.708, "tauc_gap_ev": 6.517, "bulk_modulus_gpa": 62.363, "shear_modulus_gpa": 34.251, "electronic_dielectric_constant": 2.873, "hse06_gap_between_levels_at_gamma_ev": 5.589, "failures": [], "structure_from_the_learned_potential": {"cubic_cell_side_angstrom": 11.169, "positions_angstrom": {"Al": [[9.379, 4.408, 9.332], [9.818, 4.179, 6.72], [6.606, 6.012, 10.092], [5.916, 4.695, 5.235], [7.685, 3.206, 0.116], [10.295, 10.068, 1.04], [6.613, 10.516, 11.116], [3.592, 0.124, 0.886], [9.201, 8.445, 4.059], [10.026, 3.386, 1.36], [7.014, 1.635, 5.178]], "La": [[9.338, 1.079, 9.171], [3.063, 6.132, 3.84], [3.737, 2.639, 6.82], [6.177, 9.799, 3.344], [2.147, 3.384, 10.729], [7.575, 6.421, 1.996], [4.089, 6.314, 7.848], [1.098, 0.317, 4.897], [1.441, 7.774, 0.135]], "O": [[3.188, 1.497, 4.742], [4.965, 2.679, 3.033], [9.316, 6.653, 4.073], [4.709, 2.147, 8.761], [7.73, 4.633, 10.137], [6.556, 6.415, 8.367], [9.343, 4.684, 2.389], [2.12, 9.746, 3.946], [7.921, 7.232, 10.664], [9.277, 4.185, 5.085], [0.297, 4.978, 3.815], [10.957, 8.231, 6.778], [11.071, 5.092, 9.457], [9.161, 10.119, 7.535], [1.942, 10.517, 9.377], [9.896, 8.31, 9.236], [2.079, 9.302, 7.128], [5.621, 0.651, 4.603], [0.247, 4.851, 6.836], [4.299, 4.954, 5.914], [6.68, 3.884, 1.378], [5.871, 9.185, 0.863], [7.062, 0.158, 1.622], [4.141, 0.272, 2.53], [0.57, 1.727, 9.525], [6.925, 1.914, 10.341], [0.57, 3.381, 1.675], [6.451, 10.279, 9.321], [1.977, 0.759, 7.079], [9.581, 3.329, 10.798], [4.796, 5.316, 9.862], [2.55, 3.959, 3.496], [8.427, 9.96, 10.895], [1.481, 6.871, 8.256], [10.863, 10.895, 10.723], [8.306, 9.658, 5.067], [5.822, 5.079, 3.49], [0.739, 9.709, 1.651], [7.8, 0.791, 6.521], [3.244, 9.582, 0.87], [0.451, 2.272, 4.04], [8.06, 1.357, 3.827], [4.615, 8.0, 2.717], [6.411, 9.722, 6.82], [2.128, 0.908, 0.295], [2.192, 7.074, 5.798], [1.559, 7.47, 2.492], [8.866, 5.344, 7.734], [3.835, 7.43, 0.161], [4.193, 10.81, 7.818], [9.614, 11.064, 2.269], [4.129, 4.879, 1.582], [10.845, 8.981, 3.925], [9.539, 3.028, 8.066], [2.479, 5.6, 11.066], [8.43, 7.752, 7.033], [8.711, 2.191, 1.433], [5.862, 6.277, 0.54], [4.673, 8.391, 8.399], [4.986, 0.357, 10.954], [7.964, 8.489, 2.802], [6.956, 5.939, 5.857], [10.087, 8.293, 0.602], [4.338, 2.762, 0.076], [6.207, 3.06, 5.73], [2.333, 4.365, 8.368]], "Si": [[5.231, 1.863, 10.256], [1.375, 7.864, 6.9], [9.658, 8.548, 7.669], [1.029, 3.569, 3.3], [4.439, 8.528, 1.187], [8.959, 8.43, 10.6], [1.061, 8.936, 3.056], [7.871, 10.35, 6.461], [9.857, 5.142, 3.915], [5.444, 9.771, 8.177], [4.207, 5.794, 0.166], [8.345, 0.88, 2.333], [1.103, 0.424, 10.298], [2.58, 10.659, 7.867], [7.667, 6.33, 7.222], [5.36, 4.029, 2.274], [0.958, 5.229, 8.218], [4.405, 1.327, 3.714]]}}, "structure_relaxed_by_dft": {"cubic_cell_side_angstrom": 11.084, "positions_angstrom": {"Al": [[9.274, 4.376, 9.16], [9.754, 4.134, 6.56], [6.557, 5.963, 9.937], [5.781, 4.604, 5.092], [7.631, 3.211, 0.073], [10.175, 9.99, 1.039], [6.583, 10.416, 0.002], [3.523, 0.068, 1.049], [9.162, 8.376, 4.01], [9.968, 3.363, 1.251], [6.989, 1.662, 5.191]], "La": [[9.289, 1.091, 9.098], [3.037, 5.977, 3.726], [3.711, 2.617, 6.932], [6.122, 9.696, 3.377], [2.269, 3.386, 10.61], [7.305, 6.272, 2.116], [4.043, 6.319, 7.701], [1.102, 0.296, 4.912], [1.403, 7.778, 0.053]], "O": [[3.201, 1.538, 4.867], [5.058, 2.611, 3.159], [9.331, 6.598, 4.046], [4.211, 2.256, 9.238], [7.616, 4.55, 9.922], [6.464, 6.386, 8.209], [9.32, 4.688, 2.26], [2.142, 9.682, 3.92], [7.871, 7.126, 10.518], [9.246, 4.102, 4.918], [0.387, 4.882, 3.691], [10.898, 8.183, 6.668], [10.924, 5.11, 9.313], [9.123, 10.029, 7.5], [1.966, 10.453, 9.41], [9.866, 8.208, 9.158], [2.064, 9.311, 7.1], [5.615, 0.6, 4.715], [0.23, 4.897, 6.695], [4.192, 4.854, 5.851], [6.668, 3.904, 1.356], [5.852, 9.08, 0.889], [6.984, 0.172, 1.635], [4.1, 0.241, 2.668], [0.654, 1.798, 9.542], [6.801, 1.899, 10.289], [0.59, 3.318, 1.532], [6.424, 10.266, 9.293], [1.932, 0.83, 7.14], [9.476, 3.295, 10.623], [4.721, 5.215, 9.704], [2.605, 3.772, 3.278], [8.392, 9.852, 10.858], [1.484, 6.857, 8.161], [10.77, 10.87, 10.666], [8.275, 9.611, 5.018], [5.577, 4.97, 3.356], [0.733, 9.68, 1.622], [7.833, 0.821, 6.503], [3.209, 9.458, 1.001], [0.45, 2.178, 3.902], [7.974, 1.436, 3.798], [4.642, 7.798, 2.684], [6.387, 9.69, 6.792], [2.139, 0.936, 0.419], [2.284, 7.094, 5.731], [1.574, 7.417, 2.434], [8.718, 5.238, 7.54], [3.798, 7.429, 0.046], [4.193, 10.868, 7.806], [9.506, 10.959, 2.294], [3.999, 4.872, 1.436], [10.795, 8.932, 3.889], [9.529, 2.983, 7.917], [2.394, 5.636, 10.824], [8.379, 7.673, 6.924], [8.663, 2.164, 1.369], [5.782, 6.254, 0.436], [4.598, 8.411, 8.348], [4.898, 0.295, 11.005], [7.869, 8.373, 2.817], [6.812, 5.924, 5.666], [10.043, 8.202, 0.606], [4.567, 2.698, 0.658], [6.172, 3.06, 5.802], [2.284, 4.332, 8.244]], "Si": [[5.153, 1.833, 10.478], [1.405, 7.857, 6.806], [9.609, 8.452, 7.591], [1.064, 3.447, 3.145], [4.428, 8.402, 1.183], [8.911, 8.312, 10.524], [1.089, 8.879, 3.006], [7.855, 10.293, 6.419], [9.855, 5.098, 3.789], [5.416, 9.766, 8.142], [4.134, 5.803, 0.057], [8.273, 0.904, 2.33], [1.125, 0.472, 10.318], [2.574, 10.638, 7.888], [7.557, 6.272, 7.041], [5.165, 3.773, 2.009], [0.924, 5.23, 8.107], [4.41, 1.307, 3.833]]}}, "run_times": ["melt and quench on the learned potential PET-MAD-S 1.6 (with VASP's single points, to correct its pressure), 6 runs (96 to 104 atoms): 6,882 to 8,998 s each on 4 vCPUs (AMD EPYC).", "r²SCAN+rVV10 relaxation in VASP, 6 runs (96 to 104 atoms): 600 to 1,935 s each on 16 vCPUs (AMD EPYC).", "r²SCAN response to a field in VASP, 4 runs (96 to 104 atoms): 1,984 to 3,227 s each on 16 vCPUs (AMD EPYC).", "r²SCAN response to a field in VASP (again, by damped steps, as the Born charges had missed their sum rule), 3 runs (96 to 104 atoms): 1,606 to 3,472 s each on 16 vCPUs (AMD EPYC).", "r²SCAN+rVV10 force constants in VASP, 4 runs (96 to 104 atoms): 633 to 1,105 s each on 16 vCPUs (AMD EPYC, Intel Xeon).", "r²SCAN+rVV10 elastic constants in VASP, 6 runs (96 to 104 atoms): 1,055 to 2,064 s each on 16 vCPUs (AMD EPYC).", "HSE06 levels in VASP, 4 runs (96 to 104 atoms): 189 to 266 s each on 16 vCPUs (AMD EPYC).", "r²SCAN optical spectrum in VASP, 4 runs (96 to 104 atoms): 716 to 1,242 s each on 16 vCPUs (AMD EPYC)."]}